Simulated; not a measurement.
{"formula": "Sc4CN", "space_group": "P2/m", "property": "magnetic moments under pressure", "method": {"name": "r²SCAN, from cells of slightly less and more volume with the shape and atoms relaxed, at 0 K", "program": "dft", "known_error": "In our tests of r²SCAN on three strongly magnetic metals, the net moment's fall with pressure was within 12% of the measured one in two of them, but three times too small in YFe₂, and in 29 crystals whose d ln m/d ln V was 1 or more, another meta-GGA found no magnetic order in half, and typically differed by a factor of two in the rest."}, "caution": "The crystal's structure or ground state is in some doubt; see the notes after the results.", "structure": {"cell": {"a": 5.471, "b": 3.281, "c": 5.672, "beta": 90.06}, "sites": [["Sc", "2m", 0.2231, 0, 0.3356], ["Sc", "2n", 0.2266, 0.5, 0.8309], ["C", "1a", 0, 0, 0], ["N", "1f", 0, 0.5, 0.5]], "relaxed_in": "r²SCAN", "starting_structure": "a calculated one from the Alexandria database"}, "values": {"log_moment_slope_with_log_volume": 0.07, "hydrostatic_bulk_modulus_GPa": 92.5}, "ground_state": {"method": "r²SCAN", "program": "dft", "energy_above_hull_meV_per_atom": 31, "magnetic_order": "antiferromagnetic"}, "notes_on_the_results": {"notes": ["With 2% less and more volume (steps of 0.02 in ln V), and the shape and atoms relaxed, in the same magnetic order, the pressure changes by +1.93 and −1.77 GPa, which is a bulk modulus of 92.5 GPa. Each 1% of volume changes a by 0.44%, b by 0.28% and c by 0.27%, and the angles too.", "The integral of the spin density's size, which is 0.29 μB per atom, changes by −0.11% when squeezed and by +0.16% when stretched, so d ln m/d ln V is 0.07.", "The remaining notes are on the crystal's structure and ground state.", "Only some starts reach its moments, and DFT often gives such a metal moments that the real one lacks, so this one's may not be real."]}, "run_times": {"this_property": ["r²SCAN relaxation in a fixed cell, 7 runs (6 atoms, 882 k-points, spin-polarised): from 29 s (1 step) to 52 s (4 steps) on 16 vCPUs (AMD EPYC), summing to 4.7 min."]}}